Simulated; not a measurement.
{"formula": "Zr6NbIr5", "space_group": "Cmmm", "property": "relaxed structure and formation energy", "method": {"name": "r²SCAN", "program": "dft", "known_error": "On alloys and other crystals with few anions or none in our tests, it missed measured formation enthalpies by 0.05 eV per atom and volumes by 1.5% on average. Its competing phases and elements may have used any of our builds. Put on one zero, their energies agreed within 0.13 meV per atom in nine of ten, but about one magnetic run in fifty ended in another state."}, "notes": ["A learned potential took the relaxation's first steps, and DFT finished it. No distortion of lower symmetry was looked for, except any that an order of spins or orbitals brings, so the crystal may be unstable against one.", "The values with spin–orbit coupling rest on a further run, with no atom moved. All the others leave it out.", "The hull is built from a list of measured and predicted phases of these elements, in the same method. Most of those were relaxed by a learned potential and then loosely by DFT, which in a few left the potential's cell as it was.", "In our tests the cohesive energies of 22 transition metals missed by 0.4 eV per atom on average, and a compound carries its elements' errors in proportion.", "The states at the Fermi level are averaged over about 0.1 eV.", "A label such as Zr1 counts that element's sites, in the structure's order.", "The formation energy is relative to ω-Zr (lower in r²SCAN than its usual form), bcc Nb and fcc Ir.", "Our list of phases has no other structure of this formula, so none was compared."], "values": {"formation_energy_eV_per_atom": -0.783, "energy_above_hull_meV_per_atom": 70, "cohesive_energy_eV_per_atom": 7.13, "band_gap_eV": 0.0, "states_at_fermi_level_per_eV_per_atom": 0.5, "unenhanced_sommerfeld_coefficient_mJ_per_K2_per_mol_of_atoms": 1.19, "density_g_per_cm3": 12.3, "volume_Å3_per_atom": 18.02, "magnetic_order": "none", "formation_energy_with_spin_orbit_eV_per_atom": -0.775, "band_gap_with_spin_orbit_eV": 0.0, "states_at_fermi_level_with_spin_orbit_per_eV_per_atom": 0.55, "dimensions_of_bonding": 3, "is_polar": false, "nearest_neighbours_Å": {"Zr–Ir": 2.84, "Zr–Nb": 2.87}, "neighbours": {"Zr1": "6 Ir (2 at 2.85, 2 at 2.87 and 2 at 2.89 Å), 2 Nb at 2.87 Å and 6 Zr (4 at 3.28, 1 at 3.33 and 1 at 3.39 Å)", "Zr2": "7 Ir (2 at 2.84, 4 at 2.86 and 1 at 2.87 Å), 1 Nb at 2.87 Å and 6 Zr at 3.26 to 3.37 Å", "Nb": "8 Zr at 2.87 Å and 6 Ir (4 at 3.29 and 2 at 3.36 Å)", "Ir1": "8 Zr (4 at 2.85 and 4 at 2.87 Å), 4 Ir at 3.29 Å and 2 Nb at 3.36 Å", "Ir2": "8 Zr (2 at 2.84, 4 at 2.86 and 2 at 2.89 Å), 4 Ir (2 at 3.25 and 2 at 3.36 Å) and 2 Nb at 3.29 Å", "Ir3": "8 Zr (2 at 2.84, 4 at 2.86 and 2 at 2.87 Å) and 6 Ir (2 at 3.24, 2 at 3.29 and 2 at 3.36 Å)"}, "lowest_mixture_of_other_formulas": [{"formula": "Zr5Ir3", "space_group": "P6_122", "share_of_atoms": 0.333, "formation_energy_eV_per_atom": -0.825, "structure_is_from": "the Materials Project"}, {"formula": "ZrIr", "space_group": "Cmcm", "share_of_atoms": 0.333, "formation_energy_eV_per_atom": -0.972, "structure_is_from": "the Materials Project"}, {"formula": "Zr3Nb2Ir3", "space_group": "P6_3/mcm", "share_of_atoms": 0.333, "formation_energy_eV_per_atom": -0.762, "structure_is_by_analogy": true}], "energy_above_that_mixture_meV_per_atom": 70}, "structure": {"cell": {"a": 4.63, "b": 13.898, "c": 6.721}, "sites": [["Zr", "4k", 0, 0, 0.2519], ["Zr", "8n", 0, 0.3328, 0.2505], ["Nb", "2b", 0.5, 0, 0], ["Ir", "2c", 0.5, 0, 0.5], ["Ir", "4i", 0, 0.1682, 0], ["Ir", "4j", 0, 0.1682, 0.5]], "relaxed_in": "r²SCAN", "before_relaxation": {"source": "a calculated one from the Alexandria database", "space_group": "Cmmm", "cell": {"a": 4.667, "b": 14.018, "c": 6.711}, "sites": [["Zr", "4k", 0, 0, 0.2523], ["Zr", "8n", 0, 0.333, 0.2511], ["Nb", "2b", 0.5, 0, 0], ["Ir", "2c", 0.5, 0, 0.5], ["Ir", "4i", 0, 0.168, 0], ["Ir", "4j", 0, 0.1681, 0.5]]}}, "notes_on_the_results": {"notes": ["No lower state came from starting with parallel or opposed spins."]}, "run_times": {"relaxation_and_ground_state": ["The learned potential PET-MAD, first guess at the structure, which DFT may not use (12 atoms): 14 s on 4 vCPUs (AMD EPYC).", "r²SCAN single point, 8 runs (12 atoms): from 15 s (144 k-points, light settings) to 47 s (144 k-points, spin-polarised, light settings) on 4 vCPUs (Intel Xeon), summing to 3.8 min.", "r²SCAN single point, 4 runs: from 17 s (12 atoms, 432 k-points) to 30 s (24 atoms, 72 k-points, spin-polarised, light settings) on 16 vCPUs (Intel Xeon), summing to 94 s.", "r²SCAN relaxation, 2 runs (12 atoms, 6 steps): 14 s (432 k-points) and 15 s (200 k-points) on 16 vCPUs.", "r²SCAN single point with band energies (12 atoms, 192 k-points, bands at 188 k-points): 7 s on 16 vCPUs (AMD EPYC).", "r²SCAN single point with density of states (12 atoms, 135 k-points, 1,080-point k-mesh for the density of states): 7 s on 16 vCPUs (AMD EPYC).", "r²SCAN+SOC single point with density of states (12 atoms, 135 k-points, 1,080-point k-mesh for the density of states): 1.7 min on 16 vCPUs (Intel Xeon).", "Together these used 80 vCPU-minutes."]}}